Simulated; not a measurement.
{"formula": "NiPt2", "space_group": "Immm", "property": "Bader charges", "method": {"name": "r²SCAN, with Bader's analysis of the density", "program": "our DFT code", "known_error": "In our tests on over 100 crystals, our DFT code's and VASP's mean charges of an element differed by 0.01 e in the median, and by about 0.3 e at most, in perchlorates, where our DFT code's match a calculation with all the electrons."}, "notes": ["A Bader charge is not an oxidation state: in a salt it's usually smaller, and in an alloy it also counts how the atoms share the space.", "Our own script averages the atoms' charges, and gives any maximum of the density on a bond between two like atoms of a non-metal or metalloid to those atoms.", "Electrons between the atoms, as in an electride, count as an atom's unless the density has a maximum there.", "The values leave out spin–orbit coupling.", "The remaining notes are on the crystal's structure and ground state.", "r²SCAN can give a metal moments that are too large, or that the real one lacks, and can choose the wrong order."], "caution": "The crystal's structure or ground state is in some doubt; see the notes after the results.", "structure": {"cell": {"a": 2.729, "b": 3.715, "c": 8.269}, "sites": [["Ni", "2a", 0, 0, 0], ["Pt", "4i", 0, 0, 0.3398]], "relaxed_in": "r²SCAN", "starting_structure": "a calculated one from the Alexandria database"}, "values": {"mean_charges_e": {"Ni": 0.47, "Pt": -0.24}, "mean_basin_volumes_Å3": {"Ni": 10.0, "Pt": 15.9}}, "ground_state": {"method": "r²SCAN", "program": "our DFT code", "energy_above_hull_meV_per_atom": 55, "magnetic_order": "ferromagnetic"}, "notes_on_the_results": {"notes": ["The remaining notes are on the crystal's structure and ground state.", "The crystal lies 55 meV per atom above another structure of this formula, one from Alexandria in space group I4/mmm."]}, "run_times": {"this_property": ["Our DFT code, r²SCAN single point with Bader charges (3 atoms, 6,400 k-points, spin-polarised): 37 s on 16 vCPUs (AMD EPYC)."]}}